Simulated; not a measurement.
{"formula": "AuIrS2", "space_group": "P6_3/mmc", "property": "relaxed structure and formation energy", "method": {"name": "r²SCAN", "program": "dft", "known_error": "On compounds other than oxides and halides in our tests, it missed measured formation enthalpies by 0.06 eV per atom and volumes by 1.6% on average. Its competing phases and elements may have used one too. Put on one zero, their energies agreed within 0.13 meV per atom in nine of ten, but about one magnetic run in fifty ended in another state."}, "notes": ["A learned potential took the relaxation's first steps, and DFT finished it. No distortion of lower symmetry was looked for, except any that an order of spins or orbitals brings, so the crystal may be unstable against one.", "The values with spin–orbit coupling rest on a further run, with no atom moved. All the others leave it out.", "The hull is built from a list of measured and predicted phases of these elements, in the same method. Most of those were relaxed by a learned potential and then loosely by DFT, which in a few left the potential's cell as it was.", "In our tests the cohesive energies of 22 transition metals missed by 0.4 eV per atom on average, and a compound carries its elements' errors in proportion.", "The formation energy is relative to fcc Au, fcc Ir and orthorhombic S₈.", "The gap in r²SCAN is typically 20 to 30% too narrow, by our tests."], "caution": "Some of these results are doubtful; see the notes after them.", "structure": {"cell": {"a": 3.58, "c": 13.851}, "sites": [["Au", "2c", "1/3", "2/3", 0.25], ["Ir", "2a", 0, 0, 0], ["S", "4f", "1/3", "2/3", 0.0837]], "relaxed_in": "r²SCAN", "before_relaxation": {"source": "a calculated one from the Alexandria database", "space_group": "P6_3/mmc", "cell": {"a": 3.615, "c": 13.922}, "sites": [["Au", "2c", "1/3", "2/3", 0.25], ["Ir", "2a", 0, 0, 0], ["S", "4f", "1/3", "2/3", 0.0826]]}}, "values": {"formation_energy_eV_per_atom": -0.435, "energy_above_hull_meV_per_atom": 0, "cohesive_energy_eV_per_atom": 4.55, "band_gap_eV": 1.28, "gap_is_direct": false, "least_direct_gap_eV": 1.63, "density_g_per_cm3": 9.79, "volume_Å3_per_atom": 19.22, "magnetic_order": "none", "formation_energy_with_spin_orbit_eV_per_atom": -0.429, "band_gap_with_spin_orbit_eV": 1.29, "least_direct_gap_with_spin_orbit_eV": 1.58, "dimensions_of_bonding": 3, "is_polar": false, "nearest_neighbours_Å": {"Au–S": 2.3, "Ir–S": 2.37}, "neighbours": {"Au": "2 S at 2.30 Å (180° apart)", "Ir": "6 S at 2.37 Å [IrS₆ octahedron, angles 82 to 98°]", "S": "1 Au at 2.30 Å and 3 Ir at 2.37 Å"}, "shortest_distances_of_other_pairs_Å": {"Au–Au": 3.58, "Ir–Ir": 3.58}, "lowest_mixture_of_other_formulas": [{"formula": "IrS2", "space_group": "Pnma", "share_of_atoms": 0.75, "formation_energy_eV_per_atom": -0.52, "structure_is_from": "the Materials Project"}, {"formula": "Au", "share_of_atoms": 0.25}], "energy_above_that_mixture_meV_per_atom": -45}, "notes_on_the_results": {"notes": ["Through its 6 S, Ir shares edges with 6 Ir. That count leaves out Au.", "Another structure of this formula, one from OQMD in space group R-3m, lies 3 meV per atom below the crystal, which counts as a tie, and has nearly the same volume.", "No moments survive from a start with parallel spins.", "The band gap is indirect, from a point near k = (0.17, 0, 0) to a point near k = (0.32, 0, 0). The least direct gap lies at a point near k = (0.26, 0.04, 0). Here k is in the reciprocal axes of the conventional cell."]}, "run_times": {"relaxation_and_ground_state": ["The learned potential PET-MAD, first guess at the structure, which DFT may not use (8 atoms): 11 s on 4 vCPUs (AMD EPYC).", "r²SCAN single point, 3 runs (8 atoms): from 7 s (72 k-points) to 12 s (98 k-points, spin-polarised) on 4 vCPUs (AMD EPYC), summing to 29 s.", "r²SCAN relaxation (8 atoms, 98 k-points, 5 steps): 10 s on 4 vCPUs (AMD EPYC).", "r²SCAN single point with band energies, 2 runs (8 atoms, 98 k-points): 8 s (bands at 34 k-points) and 12 s (bands at 54 k-points) on 4 vCPUs (AMD EPYC).", "r²SCAN+SOC single point with band energies (8 atoms, 72 k-points, bands at 12 k-points): 17 s on 4 vCPUs (AMD EPYC).", "Together these used 5.8 vCPU-minutes."]}}